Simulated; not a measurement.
{"formula": "SrVO3", "space_group": "P2_1/m", "property": "electronic permittivity and Born charges", "method": {"name": "HSE06 perturbation theory, with the ions held, on the structure from r²SCAN+U (U = 1 eV on V), in its magnetic order", "program": "dft", "known_error": "In our tests of HSE06 on 15 magnetic insulators, beside four in which it gave no value or didn't finish, the electronic permittivity was typically 6% from the measured one, and no crystal's mean error was much over 10%, except in two compounds of Eu, whose values were 20 and 51% too high."}, "notes": ["The indices and the reflectance, at normal incidence, hold well below the gap and above the vibrations, and the polarisability is by Clausius and Mossotti's relation. A single permittivity is a mean over directions, and the single index and the reflectance follow from the mean electronic permittivity. The principal indices are listed lowest first, and the birefringence is their spread.", "Tensors have x along a and y in the plane of a and b, and a Born tensor is that of the atom at its site's listed position, with a row for each direction of the field. An element's sites are numbered in the structure's order.", "The structure's stability wasn't tested in HSE06.", "The remaining notes are on the crystal's structure and ground state.", "r²SCAN+U can choose the wrong magnetic order, or give one to a crystal that really has none.", "A U can give moments to a compound with one d electron that really has none, as it does the metal SrVO₃, and VO₂, whose ions really pair."], "caution": "Some of these results are doubtful; see the notes after them.", "structure": {"cell": {"a": 5.842, "b": 4.006, "c": 6.907, "beta": 110.38}, "sites": [["Sr", "2e", 0.0145, 0.25, 0.2623], ["V", "2e", 0.4976, 0.25, 0.8392], ["O", "2e", 0.2082, 0.25, 0.6437], ["O", "2e", 0.5169, 0.25, 0.1178], ["O", "2e", 0.7943, 0.25, 0.8355]], "relaxed_in": "r²SCAN+U (U = 1 eV on V)", "starting_structure": "a calculated one from the Open Quantum Materials Database"}, "values": {"electronic_permittivity": 3.54, "refractive_index": 1.88, "principal_refractive_indices": [1.756, 1.884, 1.998], "birefringence": 0.242, "reflectance_below_the_gap": 0.094, "electronic_polarisability_Å3_per_formula_unit": 8.29, "electronic_permittivity_tensor": [[3.84, 0, 0.34], [0, 3.55, 0], [0.34, 0, 3.24]], "born_charges_e": [{"site": "Sr", "mean": 2.64, "tensor": [[2.9, 0, 0.09], [0, 2.46, 0], [0.17, 0, 2.55]]}, {"site": "V", "mean": 4.12, "tensor": [[5.02, 0, 1.16], [0, 4.31, 0], [1.1, 0, 3.02]]}, {"site": "O1", "mean": -2.39, "tensor": [[-2.74, 0, -1.41], [0, -1.56, 0], [-1.36, 0, -2.86]]}, {"site": "O2", "mean": -2.13, "tensor": [[-1.16, 0, 0.14], [0, -3.6, 0], [0.13, 0, -1.62]]}, {"site": "O3", "mean": -2.24, "tensor": [[-4.02, 0, 0.01], [0, -1.61, 0], [-0.04, 0, -1.09]]}]}, "ground_state": {"method": "r²SCAN+U", "program": "dft", "energy_above_hull_meV_per_atom": 24, "magnetic_order": "ferromagnetic", "kind_of_order_is_decided_in_this_method": false}, "notes_on_the_results": {"notes": ["Where the gap without exact exchange is narrow or closed, as it is here, HSE06's electronic permittivity can be far off.", "The remaining notes are on the crystal's structure and ground state.", "The crystal lies 24 meV per atom above another structure of this formula, one built by analogy with a form of CaVO₃, in space group Cmmm.", "Another structure of this formula, a measured one (COD 1512117) in space group Pm-3m, lies 12 meV per atom below the crystal.", "The magnetic order is undecided, since the lowest states are too close to rank with confidence.", "The gap depends on the order: in r²SCAN+U and on the same k-points, another state, with opposed spins and no net moment, has a gap that is 0.08 eV wider."]}, "run_times": {"this_property": ["HSE06 single point (10 atoms, 54 k-points, spin-polarised): 87 s on 16 vCPUs (AMD EPYC).", "HSE06 DFPT permittivity and Born charges with their ground state (10 atoms, 54 k-points, further k-points of its own for the field's response, spin-polarised): 4.0 min on 32 vCPUs (Intel Xeon).", "Together these used 2.5 vCPU-hours."]}}